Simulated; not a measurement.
{"reaction": "Sb(OMe)3 → SbH(OMe)2 + HCHO", "what": "β-Hydride elimination from OMe in trimethoxoantimony, in the gas", "ligands": {"OMe": "methoxo"}, "about": "Each species is calculated as one uncharged molecule in vacuum, in its lowest form found, whatever its form in a real solid, liquid or vapour. Molecules are chosen to fill series, and some have never been made.", "series": ["β-Hydride elimination from OMe in M(OMe)3, in the gas", "β-Hydride elimination from X in SbX3, in the gas"], "method": {"program": "The DFT code, in Gaussian basis sets, with all electrons and scalar relativity (X2C).", "structures": "Shapes, conformers and spins were searched with the learned potential OrbMol-v2. The lowest few of each spin were then relaxed in PBE0-D3(BJ), which also gave the harmonic vibrations. That used x2c-TZVPPall on C and H, and the energies' basis on other atoms.", "energies": "Single points on those structures, each with a search for lower electronic states, in x2c-TZVPPall (quadruple zeta from K on) with added diffuse functions, and with no counterpoise correction. Open shells are unrestricted, and so is a singlet where that lowers it. Each species has the spin that is lowest in ωB97M-V, which is the main method. ωB97M(2) is a double hybrid.", "CCSD(T)": "On restricted Hartree–Fock orbitals, in x2c-TZVPPall, plus MP2's change on going to x2c-QZVPPall with added diffuse functions. Hf to Hg instead have cc-pwCVTZ-PP and cc-pwCVQZ-PP, with core potentials. The valence is correlated, with any shells just under it, and the rest is frozen. It isn't extrapolated to a complete basis.", "thermal_terms": "An ideal gas at 1 bar, of rigid rotors with PBE0-D3(BJ)'s unscaled harmonic vibrations. The entropy of modes under about 100 cm⁻¹ is damped by Grimme's formula. Only one conformer counts, so entropies and free energies of floppy molecules are rough. All the methods share these terms, and the spin–orbit shift.", "charges_and_bond_orders": "Intrinsic charges and spin populations come from the DFT code's own form of intrinsic atomic orbitals, and bond orders are Wiberg–Mayer indices in similar orbitals.", "spin_orbit_coupling": "Its shift is that of self-consistent two-component PBE0, in a triple-zeta basis with spin–orbit core potentials on heavy atoms. A light degenerate radical has its first-order lowering instead, and a free F, Cl or Br atom has its hydride's shift plus that lowering (an atom's from the DFT code's built-in PBE atom)."}, "check_against_measurements": "This kind of step is unchecked, as the check had no such case. On 16 measured enthalpies of reductive elimination (of H2, CH4, SiH4 or a halogen, mostly from groups 13 and 14), ωB97M-V is off by a mean of 11 kJ/mol (3.7%), and passes the marks that were set beforehand.", "check_of_the_search": "Of 139 random reactions that were searched again, with 2.5 times the effort and other random starts, 0 of 263 species and 2 of 32 saddles came out over 4 kJ/mol lower. The largest fall in a barrier was 41 kJ/mol (13%). The reaction enthalpies moved by a mean of 0.1 kJ/mol (0.04%). That leaves out 1 whose repeat hadn't ended.", "products_less_reactants": {"enthalpy_at_298_K_kJ_per_mol": {"ωB97M-V": 140.8, "PBE0-D3(BJ)": 145.3, "r²SCAN-D4": 149.2, "ωB97M(2)": 142.0, "CCSD(T)": 138.3}, "agreement": "The 5 values agree on its sign. They span 11 kJ/mol, or 8% of ωB97M-V's.", "its_parts_kJ_per_mol": {"ωB97M-V electronic energy": 161.1, "spin–orbit shift": -0.5, "PBE0-D3(BJ) zero-point energy": -21.0, "heating to 298 K": 1.1}, "PBE0-D3(BJ)_entropy_at_298_K_J_per_mol_K": 147, "ωB97M-V_Gibbs_energy_at_1_bar_kJ_per_mol": {"298 K": 97, "500 K": 65, "700 K": 34}, "D3(BJ)_dispersion's_part_of_PBE0's_value_kJ_per_mol": 9.0}, "barrier": {"path": "One step, in the reactant's spin, in which a hydrogen moves from the ligand's β carbon to the centre, through a four-membered ring. No other mechanism was searched, and one may be faster.", "search": "It's the lowest found in 32 tries with the learned potential OrbMol-v2, refined in PBE0-D3(BJ). Only the potential's own saddle, which lies close by, was followed downhill to both sides.", "check_against_measurements": "This reaction counts as unchecked, as the check had too few cases like it. A check on 9 measured activation energies (of β-hydride elimination from alkyls of B, Al and Ga, and of the decay of SiH4, Si2H6 and GeH4) missed its marks, as only 5 gave a saddle in PBE0. With ωB97M-V added for such saddles, 9 of the same cases give one, and ωB97M-V is off by a mean of 10 kJ/mol (6.3%), and most on Si2H6, whose saddle lies under its products. Its changes between like molecules are 83% off, and too few are clear for a verdict.", "from_the_separate_reactants_to_the_saddle_without_tunnelling": {"enthalpy_at_298_K_kJ_per_mol": {"ωB97M-V": 197.0, "PBE0-D3(BJ)": 182.3, "r²SCAN-D4": 172.9, "ωB97M(2)": 198.5, "CCSD(T)": 197.0}, "agreement": "The 5 values agree on its sign. They span 26 kJ/mol, or 13% of ωB97M-V's.", "its_parts_kJ_per_mol": {"ωB97M-V electronic energy": 214.5, "spin–orbit shift": 0.0, "PBE0-D3(BJ) zero-point energy": -16.2, "heating to 298 K": -1.2}, "PBE0-D3(BJ)_entropy_at_298_K_J_per_mol_K": -9, "ωB97M-V_Gibbs_energy_at_1_bar_kJ_per_mol": {"298 K": 200, "500 K": 201, "700 K": 203}, "D3(BJ)_dispersion's_part_of_PBE0's_value_kJ_per_mol": 1.1}, "saddle_in_PBE0-D3(BJ)": {"imaginary_wavenumber_cm⁻¹": 493, "breaking": [{"bond": "C–H", "length_Å": 1.47, "order": 0.39}, {"bond": "Sb–O", "length_Å": 2.433, "order": 0.23}], "forming": [{"bond": "Sb–H", "length_Å": 1.883, "order": 0.44}], "moving_hydrogen's_intrinsic_charge_e": -0.08, "centre's_intrinsic_charge_e": 1.38, "atoms_Å": "Sb 0.000 0.000 0.000; C -0.088 2.615 -0.395; O 1.091 2.159 -0.266; H -0.513 2.768 -1.401; H -0.499 3.299 0.366; H -1.054 1.559 -0.064; C 1.342 0.373 -2.625; O 0.242 -0.160 -1.917; H 1.387 -0.144 -3.585; H 1.226 1.444 -2.799; H 2.290 0.223 -2.101; C -2.206 -1.677 -1.215; O -1.452 -1.306 -0.085; H -1.572 -2.068 -2.014; H -2.914 -2.450 -0.911; H -2.771 -0.829 -1.617"}}, "rates": {"method": "Transition-state theory for this one path, with no tunnelling or recrossing. It's capped where the step or its reverse would outrun the collisions of hard spheres 5 Å across. It's the forward rate alone, in the high-pressure limit, so a small molecule at a reactor's pressure can be far slower, and a surface far faster. The rates aren't checked against measurements, and an error of 10 kJ/mol changes one 8-fold at 300 °C. The methods share their entropies, whose error can be tenfold too, and isn't in the spread.", "200 °C": {"log10_of_the_rate_per_s": {"ωB97M-V": -9.2, "PBE0-D3(BJ)": -7.6, "r²SCAN-D4": -6.5, "ωB97M(2)": -9.4, "CCSD(T)": -9.2}, "spread_across_methods_in_powers_of_ten": 2.8, "in_ωB97M-V": {"set_by": "the saddle", "ΔH_kJ_per_mol": 197, "log10_of_the_prefactor_of_exp(−ΔH/RT)_per_s": 12.5}}, "300 °C": {"log10_of_the_rate_per_s": {"ωB97M-V": -5.3, "PBE0-D3(BJ)": -4.0, "r²SCAN-D4": -3.1, "ωB97M(2)": -5.5, "CCSD(T)": -5.3}, "spread_across_methods_in_powers_of_ten": 2.3, "in_ωB97M-V": {"set_by": "the saddle", "ΔH_kJ_per_mol": 197, "log10_of_the_prefactor_of_exp(−ΔH/RT)_per_s": 12.6}}, "400 °C": {"log10_of_the_rate_per_s": {"ωB97M-V": -2.6, "PBE0-D3(BJ)": -1.4, "r²SCAN-D4": -0.7, "ωB97M(2)": -2.7, "CCSD(T)": -2.6}, "spread_across_methods_in_powers_of_ten": 2.0, "in_ωB97M-V": {"set_by": "the saddle", "ΔH_kJ_per_mol": 196, "log10_of_the_prefactor_of_exp(−ΔH/RT)_per_s": 12.7}}}, "species": [{"species": "Sb(OMe)3", "name": "trimethoxoantimony", "formula": "C3H9O3Sb", "spin": "singlet", "starts_relaxed": {"by the learned potential": 32, "by DFT, until clearly higher": 2}, "in_PBE0-D3(BJ)": {"bonds_to_the_centre": [{"ligand": "OMe", "count": 1, "distances_Å": {"Sb–O": 1.95}, "bond_order": 0.75, "relaxed_force_constant_N_per_m": 309, "ligand's_intrinsic_charge_e": -0.49}, {"ligand": "OMe", "count": 1, "distances_Å": {"Sb–O": 1.96}, "bond_order": 0.72, "relaxed_force_constant_N_per_m": 303, "ligand's_intrinsic_charge_e": -0.5}, {"ligand": "OMe", "count": 1, "distances_Å": {"Sb–O": 1.935}, "bond_order": 0.78, "relaxed_force_constant_N_per_m": 330, "ligand's_intrinsic_charge_e": -0.48}], "angles_degrees": {"O–Sb–O": [93, 96, 102]}, "centre's_charge_e": {"intrinsic": 1.46, "Bader": 1.92}, "dipole_moment_D": 1.25, "highest_filled_level_eV": -7.69, "orbital_gap_eV": 6.93, "zero_point_energy_kJ_per_mol": 328.3, "entropy_at_298_K_J_per_mol_K": 444, "strongest_harmonic_infrared_bands_[cm⁻¹,km/mol]": [[538, 104], [549, 95], [1085, 92], [1098, 297], [1117, 205]], "atoms_Å": "Sb 0.000 0.000 0.000; C -2.097 1.642 -1.315; O -1.116 1.570 -0.305; H -3.052 1.241 -0.960; H -1.807 1.095 -2.218; H -2.241 2.692 -1.580; C 1.195 0.663 -2.590; O 0.446 -0.299 -1.885; H 1.358 0.289 -3.603; H 0.671 1.623 -2.658; H 2.178 0.842 -2.137; C -2.090 -1.843 -1.085; O -1.305 -1.430 0.015; H -2.277 -2.914 -0.982; H -3.052 -1.322 -1.087; H -1.589 -1.668 -2.039"}}, {"species": "SbH(OMe)2", "name": "hydridodimethoxoantimony", "formula": "C2H7O2Sb", "spin": "singlet", "starts_relaxed": {"by the learned potential": 32, "by DFT, until clearly higher": 2}, "in_PBE0-D3(BJ)": {"bonds_to_the_centre": [{"ligand": "H", "count": 1, "distances_Å": {"Sb–H": 1.739}, "bond_order": 0.9, "relaxed_force_constant_N_per_m": 200, "ligand's_intrinsic_charge_e": -0.17}, {"ligand": "OMe", "count": 2, "distances_Å": {"Sb–O": 1.952}, "bond_order": 0.77, "relaxed_force_constant_N_per_m": 317, "ligand's_intrinsic_charge_e": -0.48}], "angles_degrees": {"H–Sb–O": [93], "O–Sb–O": [102]}, "centre's_charge_e": {"intrinsic": 1.12, "Bader": 1.64}, "dipole_moment_D": 1.53, "highest_filled_level_eV": -7.79, "orbital_gap_eV": 7.0, "zero_point_energy_kJ_per_mol": 237.3, "entropy_at_298_K_J_per_mol_K": 372, "strongest_harmonic_infrared_bands_[cm⁻¹,km/mol]": [[544, 121], [1097, 107], [1120, 251], [1849, 213], [3001, 110]], "atoms_Å": "Sb 0.000 0.000 0.000; H -1.454 0.875 0.380; C -2.213 -1.293 -1.499; O -0.986 -1.465 -0.831; H -2.761 -2.237 -1.462; H -2.832 -0.516 -1.033; H -2.058 -1.026 -2.549; C -0.592 1.756 -2.320; O 0.399 1.140 -1.533; H -0.929 1.093 -3.123; H -0.164 2.654 -2.773; H -1.467 2.051 -1.727"}}, {"species": "HCHO", "name": "formaldehyde", "formula": "CH2O", "smiles": "C=O", "spin": "singlet"}], "run_times": ["search over shapes, conformers and spins, with the learned potential OrbMol-v2, 3 runs (4 to 16 atoms): 12 to 136 s each on 4 vCPUs (AMD EPYC, Intel Xeon).", "PBE0-D3(BJ) relaxations and vibrations, in the DFT code (16 atoms): 222 s on 8 vCPUs (AMD EPYC).", "single points in four functionals, with PBE0's charges and bond orders, in the DFT code, 2 runs (16 atoms): 70 to 112 s each on 8 vCPUs (AMD EPYC).", "PBE0-D3(BJ) relaxations and vibrations, in the DFT code, 2 runs (4 to 12 atoms): 8 to 261 s each on 4 vCPUs (AMD EPYC).", "single points in four functionals, with PBE0's charges and bond orders, in the DFT code, 2 runs (4 to 12 atoms): 11 to 124 s each on 4 vCPUs (AMD EPYC).", "PBE0 single points without and with spin–orbit coupling, in the DFT code, 4 runs (4 to 16 atoms): 3 to 20 s each on 4 vCPUs (AMD EPYC).", "CCSD(T) in a triple-zeta basis, and MP2 in a quadruple-zeta one, in the DFT code, 3 runs (12 to 16 atoms): 58 to 308 s each on 16 vCPUs (AMD EPYC).", "CCSD(T) in a triple-zeta basis, and MP2 in a quadruple-zeta one, in the DFT code (4 atoms): 4 s on 4 vCPUs (AMD EPYC).", "search for the saddle point, with the learned potential OrbMol-v2 (16 atoms): 211 s on 4 vCPUs (AMD EPYC).", "PBE0-D3(BJ) saddle search and vibrations, in the DFT code (16 atoms): 154 s on 8 vCPUs (Intel Xeon)."]}